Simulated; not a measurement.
{"formula": "TlMnNpCl6", "space_group": "P-31c", "property": "magnetic ground state among collinear orders", "method": {"name": "r²SCAN+U (U = 1.7 eV on Mn and 1 eV on Np)", "program": "dft", "known_error": "On oxides and halides with a U in our tests, it told rightly whether a magnet has a net moment or is an antiferromagnet in 158 of 184, missed measured ordered moments by 0.3 μB on average, and gave an order to 10 of 11 that really have none."}, "notes": ["The moments are spins alone, and a site's is that within a sphere whose radius is about 0.4 of its atom's shortest bond.", "The values with spin–orbit coupling rest on a further run, with no atom moved and the spins started along c. All the others leave it out. A small change in an actinide's spin doesn't show that the coupling matters little.", "The moments on neptunium are the spins alone, without the orbital moment, which opposes the spin and is usually as large or larger. The real moments on neptunium, and their order, may be quite different, or they may vanish.", "In our tests on five chlorides and bromides, the gap in r²SCAN with a U was up to 1.5 eV too narrow.", "With spin–orbit coupling a gap in r²SCAN+U is usually too narrow, so it needn't be nearer the real one than the gap without."], "caution": "Some of these results are doubtful; see the notes after them.", "values": {"magnetic_order": "antiferromagnetic", "kind_of_order_is_decided_in_this_method": false, "net_moment_μB_per_formula_unit": 0.0, "site_moments_μB": {"Mn": [4.51, -4.51], "Np": [3.7, -3.7], "Cl": [0.03, -0.03]}, "with_spin_orbit": {"sizes_of_spin_moments_μB": {"Mn": 4.51, "Np": 3.57}}, "without_it_on_the_same_k_points": {"sizes_of_spin_moments_μB": {"Mn": 4.51, "Np": 3.7}}, "list_of_orders": [{"order": "the ground state's order (spins opposed in all of the Mn–Np pairs at 4.04 Å and none at 6.76 Å)", "energy_meV_per_magnetic_atom": -4.9}, {"order": "spins opposed in all of the Mn–Np pairs at 4.04 Å and half at 6.76 Å", "energy_meV_per_magnetic_atom": -4.9}, {"order": "Mn opposed to Np (spins opposed in all of the Mn–Np pairs at 4.04 Å and all at 6.76 Å)", "energy_meV_per_magnetic_atom": -4.8}, {"order": "spins opposed in 2/3 of the Mn–Np pairs at 4.04 Å and all at 6.76 Å", "energy_meV_per_magnetic_atom": -3.3}, {"order": "parallel spins", "energy_meV_per_magnetic_atom": 0}]}, "structure": {"cell": {"a": 6.977, "c": 13.556}, "sites": [["Tl", "2b", 0, 0, 0], ["Mn", "2c", "1/3", "2/3", 0.25], ["Np", "2d", "2/3", "1/3", 0.25], ["Cl", "12i", 0.0225, 0.3809, 0.141]], "relaxed_in": "r²SCAN+U (U = 1.7 eV on Mn and 1 eV on Np)", "starting_structure": "a calculated one from the Alexandria database"}, "ground_state": {"method": "r²SCAN+U", "program": "dft", "energy_above_hull_meV_per_atom": 56}, "notes_on_the_results": {"notes": ["By their coarse meshes of k-points, the list's energies can be several meV off.", "The magnetic order is undecided, since the lowest states are too close to rank with confidence. One of them has a net moment of 1.0 μB per formula unit, and the values are for another. Spins are opposed in all of the Mn–Np pairs at 4.03 Å. The spins form alternating (100) layers, 2.0 to 4.0 Å apart.", "This is the lowest state found from 13 collinear starts. The list's distances and energies, per Mn or Np atom, are from rougher runs with fewer k-points, on the structure relaxed from parallel spins. With the two compared states relaxed and with the full k-points, this state lies 5.2 meV per Mn or Np atom below parallel spins. The list leaves out further states, from −3.3 up.", "The electrons with a U may settle in several states, and this is the lowest that a search found in this cell."]}}